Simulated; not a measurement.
{"formula": "Cs2W3O9(TeO3)", "space_group": "P6_3", "property": "elastic stiffness", "method": {"name": "r²SCAN, from the stresses under strains of about 1% with the atoms relaxed, at 0 K", "program": "dft", "known_error": "In our tests of r²SCAN on semiconductors and insulators without moments, the bulk modulus was typically 6% from the measured one (167 crystals), and the shear modulus 4%, mostly too high (57)."}, "notes": ["The constants are the independent ones, in Voigt's notation, with x along a and y in the plane of a and b.", "The first three moduli are a polycrystal's, as Hill's means of Reuss's and Voigt's bounds, and they give the sound speeds and the Debye temperature. The hydrostatic bulk modulus is a single crystal's, in the limit of zero pressure. The minimum conductivity is Cahill's estimate of what vibrations alone would carry in the same solid fully disordered, at high temperature, and isn't the crystal's.", "An elastically stable crystal can still have unstable vibrations.", "The values leave out spin–orbit coupling.", "The remaining notes are on the crystal's structure and ground state.", "In a wide-gap oxide of Ti, V, Nb, Ta, Mo or W, the gap in r²SCAN is typically 0 to 15% below the measured edge of absorption, by our tests.", "With spin–orbit coupling a gap in r²SCAN is usually too narrow, so it needn't be nearer the real one than the gap without."], "caution": "Some of these results are doubtful; see the notes after them.", "values": {"bulk_modulus_GPa": 56.8, "shear_modulus_GPa": 29.6, "young_modulus_GPa": 75.7, "poisson_ratio": 0.28, "elastically_stable": true, "elastic_constants_GPa": {"C11": 157, "C12": 63.9, "C13": 29.6, "C33": 49.7, "C44": 19.2}, "density_g_per_cm3": 6.45, "hydrostatic_bulk_modulus_GPa": 45.7, "bulk_modulus_bounds_GPa": [45.7, 67.8], "shear_modulus_bounds_GPa": [26.1, 33.1], "universal_anisotropy_index": 1.8, "bulk_over_shear_modulus": 1.92, "young_moduli_along_x_y_z_GPa": [124, 124, 41.8], "linear_compressibilities_along_x_y_z_per_TPa": [2.18, 2.18, 17.5], "longitudinal_sound_speed_km_per_s": 3.86, "transverse_sound_speed_km_per_s": 2.14, "mean_sound_speed_km_per_s": 2.39, "debye_temperature_K": 281, "minimum_lattice_thermal_conductivity_W_per_m_K": 0.71}, "structure": {"cell": {"a": 7.339, "c": 12.552}, "sites": [["Cs", "2b", "1/3", "2/3", 0], ["Cs", "2b", "1/3", "2/3", 0.3611], ["W", "6c", 0.147, 0.3382, 0.6664], ["Te", "2a", 0, 0, 0.431], ["O", "6c", 0.09, 0.5482, 0.6299], ["O", "6c", 0.1218, 0.2479, 0.1748], ["O", "6c", 0.1269, 0.8658, 0.5026], ["O", "6c", 0.1935, 0.3867, 0.8025]], "relaxed_in": "r²SCAN", "starting_structure": "a measured one from the Crystallography Open Database"}, "ground_state": {"method": "r²SCAN", "program": "dft", "energy_above_hull_meV_per_atom": 0, "magnetic_order": "none"}, "notes_on_the_results": {"notes": ["The crystal is so anisotropic that its polycrystal's bulk modulus, and what follows from that, is only a rough guide.", "The remaining notes are on the crystal's structure and ground state.", "The ground state's band edges weren't searched for again with spin–orbit coupling, so its gap with that may be too wide."]}, "run_times": {"this_property": ["r²SCAN relaxation in a fixed cell for the elastic constants, 5 runs (36 atoms, 48 k-points): from 29 s (4 steps) to 2.1 min (8 steps) on 16 vCPUs, summing to 5.9 min."]}}